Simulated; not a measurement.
{"formula": "GaAl3O6", "space_group": "R-3", "property": "quasiparticle band gap", "method": {"name": "G₀W₀ from r²SCAN, without phonons or spin–orbit coupling, but for the values that name the coupling", "program": "dft", "known_error": "In our tests on 11 crystals to which it gave over 7 eV, G₀W₀ from r²SCAN missed the measured band gap by 0.45 eV on average and by up to 0.9, and was too wide in all five oxides and too narrow in three of four fluorides."}, "notes": ["For the gap with spin–orbit coupling, each band edge is moved as the coupling moves it in r²SCAN.", "Excitons absorb light below this gap: by some tens of meV in a covalent semiconductor, by up to several tenths of an eV in an oxide, and by 1 to 4 eV where molecular ions or separate groups, such as NO₂⁻ or VO₄³⁻, hold them.", "The DFT code gives the quasiparticle levels, and our own scripts extrapolate them in plane waves and k-points and interpolate them onto a denser mesh of k-points.", "Coordinates of k are in the reciprocal axes of the conventional cell."], "caution": "Some of these results are doubtful; see the notes after them.", "structure": {"cell": {"a": 4.816, "c": 26.233}, "sites": [["Ga", "6c", 0, 0, 0.0722], ["Al", "6c", 0, 0, 0.1751], ["Al", "6c", 0, 0, 0.3246], ["Al", "6c", 0, 0, 0.4272], ["O", "18f", 0.0011, 0.3114, 0.1259], ["O", "18f", 0.0115, 0.7051, 0.3746]], "relaxed_in": "r²SCAN", "starting_structure": "an ordered model of a disordered alloy, made by putting other elements into a structure from the Materials Project or the Crystallography Open Database and relaxing it with the learned potential PET-OMat"}, "values": {"band_gap_eV": 8.19, "gap_type": "indirect, but nearly direct", "valence_top_at": "near k = (0.13, 0.15, 0.17)", "conduction_bottom_at": "Γ", "least_direct_gap_eV": 8.25, "least_direct_gap_at": "Γ", "numerical_error_eV": 0.07, "quasiparticle_weight_at_valence_top": 0.81, "quasiparticle_weight_at_conduction_bottom": 0.86, "gap_between_the_same_states_in_r²SCAN_eV": 5.83, "gap_between_the_same_states_with_bare_exchange_eV": 15.9, "band_gap_with_spin_orbit_eV": 8.19, "least_direct_gap_with_spin_orbit_eV": 8.24}, "measured": ["Measured on Al3GaO6 (alloy, R-3c): band gap 7.88 eV (film, XPS energy-loss onset)."], "ground_state": {"method": "r²SCAN", "program": "dft", "energy_above_hull_meV_per_atom": 13, "band_gap_eV": 5.83, "magnetic_order": "none"}, "notes_on_the_results": {"notes": ["Other k-points, in another valley or along a flat band, lie so near an edge in energy that whether the gap is direct is too close to tell. Taken at face value, the valence band is 0.05 eV lower at Γ than at a point near k = (0.13, 0.15, 0.17).", "On 32 k-points, with the screening and the empty bands cut off at 100 eV, G₀W₀'s gap is an unconverged 7.83 eV. Extrapolating the mesh, from 16 and 32 points, changes that by −0.01 eV. Extrapolating the basis, by runs with harder PAW files and cutoffs of up to 260 eV on a coarser mesh, and by a remainder that is fitted to higher cutoffs in small cells, changes it by +0.38 eV. An edge lies between the mesh's points, where the correction is interpolated. The numerical error is about ±0.07 eV, mostly from the basis.", "Spin–orbit coupling changes r²SCAN's gap by under 0.02 eV."]}, "run_times": {"this_property": ["G₀W₀@r²SCAN quasiparticle energies with their ground state, 5 runs (20 atoms): from 6 s (4 k-points, 457 bands, 100 eV screening cutoff) to 22 s (32 k-points, 457 bands, 100 eV screening cutoff) on 4 vCPUs (AMD EPYC), summing to 73 s.", "G₀W₀@r²SCAN quasiparticle energies with their ground state (20 atoms, 4 k-points, 1,762 bands, 260 eV screening cutoff): 16 s on 16 vCPUs (AMD EPYC).", "r²SCAN single point with band energies, 2 runs (20 atoms, 50 k-points): 5 s (bands at 4 k-points) and 5 s (bands at 2 k-points) on 4 vCPUs (AMD EPYC).", "r²SCAN+SOC single point with band energies (20 atoms, 50 k-points, with a search for the band edges over many further k-points): 11 s on 16 vCPUs (AMD EPYC).", "Together these used 13 vCPU-minutes."]}}